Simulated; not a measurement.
{"subject": "A step of wet etching: the Si–H bond of SiH(GeH₃)₂–H, attacked in water by ClO⁻, as an oxidant, with 3 further water molecules", "context": "The cluster is a free molecule that stands for one site of SiGe, with no lattice to hold it. The etchant is met in alkaline hypochlorite. Clusters and etchants are crossed systematically, so this needn't be a workable etch, and one step's rate isn't a film's etch rate.", "cluster_smiles": "[GeH3][SiH:1]([GeH3])[H:2]", "etchant_smiles": "[O-:3][Cl:4]", "numbered_atoms": "1 is the centre, 2 leaves it, and 3 or an atom like it attacks, and parts from 4. Protons on N, O, S and halogens are free to move, so the names are of the starting forms.", "total_charge": -1, "method": {"search": "A learned potential (OrbMol-v2), with a correction for the solvent that we fitted to DFT, searched at random for the complexes, intermediates and saddles, with protons passing directly or by way of the other molecules. It kept only paths on which the named etchant breaks the named bond, though a water may bind the centre too, and which leave the cluster's other bonds whole. So an attack by another of the molecules, on another bond or on a capping group may be faster. Most of that search ran on a quicker network that we taught to copy the potential, which then refined the lowest. All structures are closed shells, so no path by way of radicals, or of the solid's own electrons and holes, was searched.", "structures_and_vibrations": "B3LYP-D4 in PySCF, in a C-PCM continuum of water with SMD's radii (but at least 2 Å for metals), then converged the lowest candidates, followed each saddle downhill to both its ends by relaxations in short steps, and gave the vibrations, by differences of its forces. Its basis is def2-SVP on H to F, and def2-TZVP on heavier atoms without the main groups' f functions, with diffuse functions on N, chalcogens and halogens. Every structure, vibration and energy here is from DFT or beyond. ", "energies": "Final energies are single points by PySCF, in the def2-TZVPD basis with density fitting, in SMD's continuum of water at 25 °C, with SMD18's radii for Br and I and at least 2 Å for each metal. Elements past Kr have def2's scalar-relativistic core potentials, and there is no other relativity, no spin–orbit coupling and no counterpoise correction. The second continuum is C-PCM, with 1.2 times the van der Waals radii (1.32 Å for H, and at least 2.4 Å for metals) and no surface tensions. The values in a vacuum are on the same structures. There most ions with two or more negative charges don't bind their last electrons, which only the basis holds in. CCSD(T) is a composite estimate of its basis limit in a vacuum, with ωB97M-V's solvation energy added: Hartree–Fock in quadruple zeta, MP2's correlation extrapolated from triple and quadruple zeta (both by PySCF), and Psi4's DLPNO-CCSD(T) less its local MP2 in triple zeta, with its normal cut-offs, but for a tight one on pairs and looser ones on triples. The bases are jun-cc-pV(n+d)Z for H, B to F and Al to Cl, cc-pwCVnZ for the d block, and aug-cc-pwCVnZ less its highest diffuse shell for the heavier p block, with core potentials from Cu on. The d block's outer cores and the heavier p block's d shells are correlated, and other cores are frozen. On 14 small reactions of ours, the local approximation was 0.014 eV (0.6% of their mean size) from canonical CCSD(T) on average, and at most 0.04 eV (3%), and bound every complex a little too weakly. ωB97M-V was repeated in def2-QZVPPD, as a check of the basis. Psi4 repeated ωB97M-V as a second code, with PCMSolver's IEF-PCM on the same spheres, in the median of five tilings. It began from PySCF's orbitals in a small basis, and took from PySCF SMD's surface tensions and any core potentials' integrals.", "charges_and_bond_orders": "Charges, Wiberg's bond orders (both in intrinsic atomic orbitals) and frontier levels are ωB97M-V's in SMD. Atoms are numbered by their lines in that point's own structure, and angles are in degrees.", "free_energies": "A free energy adds to each method's energy the zero-point and thermal terms of a rigid rotor and harmonic oscillator, with Grimme's free-rotor entropy for soft modes, at 1 mol/L. Each state is the lowest arrangement that was found for it, with no symmetry number or entropy of conformers, so values are for one bond. Changes of conformer and of hydrogen bonds, the moves of protons away from an intermediate's centre or within the reactants' and products' complexes, and a metal's uptake of water are all taken to be fast.", "barriers_and_rates": "The barrier is the largest rise in free energy along the path, from the separate reactants, their complex, or any intermediate that is reached before that rise's top. B3LYP-D4, with estimated thermal terms, judges which minima off the path are so reached. But where such a minimum seemed deep enough to raise the barrier, and its way in lay within about 30 kJ/mol of that top, ωB97M-V at 25 °C settles it for all methods. Every method's barrier is along the path that is lowest by ωB97M-V, which needn't be its own lowest. Rates are Eyring's, with no tunnelling or recrossing. The continuum is that of pure water at 25 °C at every temperature, which is a rough stand-in for a hot or concentrated bath, and its own entropy is counted in the energy. Bringing molecules together costs a gas's entropy here, so a barrier from the separate reactants probably grows too fast with temperature, by roughly 15 kJ/mol in 100 K, and these rates give no reliable activation energy."}, "known_errors": "These calculations missed their check against measurements, in every method. On 31 measured rates of molecules in water, ωB97M-V's barriers are 13 kJ/mol (17%) off on average, which is over a hundredfold in rate. It orders 49 of 53 clearly different pairs of molecules' rates rightly, but its differences are about as far off as the measured ones are large. Against 19 etch rates of Si, Ge and their compounds, each taken as one site's barrier, it's 27 kJ/mol (30%) off, and orders only 16 of 21 clear pairs rightly, so it doesn't predict selectivities. Its 22 activation energies are 30 kJ/mol (51%) too low on average. No molecule tested an oxidation, fluoride's attack on Si, or any bond of Si or Ge but Si–O, and nothing tested HfO₂, ZrO₂, a low-k film or any III–V compound but AlN. For Si–Si and Si–H bonds, ωB97M-V's barriers are 4 kJ/mol (5%) off on average against five etch rates of silicon, in baths with no oxidant. The products' complex is the lowest oxidised form that was found, which may lie further steps beyond the last saddle. The search sought only the transfer of the oxidant's O, and not of its Cl, which may be much faster. In our own tests, three new searches in place of the one, with an earlier and less thorough way of following them up, moved 102 barriers by 4 kJ/mol (6%) on average, 13 of them by over 10, and by at most 26. Converging and vibrating the structures again in a triple-zeta basis on every atom moved 21 smaller cases' barriers by 1.2 kJ/mol (1.4%) on average, and by at most 4. The forces leave out the grid's response. Adding it, on a finer grid, moved 34 structures' free energies by 0.3 kJ/mol on average (0.4% of a typical barrier), and by at most 3.", "separate_reactants": {"about": "The zero of every level is the cluster alone at 1 mol/L, and the etchant together with its waters at 1 mol/L, each in the continuum.", "cluster": {"centre": "Si2", "centre's_charge": 0.28, "centre's_neighbours": [{"atoms": "Si2–H7", "group": "H, which leaves", "length_ang": 1.488, "bond_order": 0.96, "charge": -0.12}, {"atoms": "Si2–Ge1", "group": "GeH₃", "length_ang": 2.391, "bond_order": 1.0, "charge": 0.23, "angle_from_the_leaving_atom": 110}, {"atoms": "Si2–Ge3", "group": "GeH₃", "length_ang": 2.39, "bond_order": 1.0, "charge": 0.23, "angle_from_the_leaving_atom": 110}, {"atoms": "Si2–H8", "group": "H", "length_ang": 1.488, "bond_order": 0.96, "charge": -0.12, "angle_from_the_leaving_atom": 108}], "highest_filled_eV": -9.557, "lowest_empty_eV": 1.316}, "etchant_with_its_waters": {"molecules": "OCl⁻ + 3 H₂O", "highest_filled_eV": -9.177, "imaginary_modes_counted_as_real_per_cm": ["35i"]}}, "mechanism": "oxidation in several steps", "lowest_path_found": [{"point": "the reactants' complex", "molecules": "Ge₂SiH₈ + OCl⁻ + 3 H₂O", "free_energy_at_25_C_kJ_per_mol": {"ωB97M-V": 32.4, "PBE0-D3(BJ)": 32.3, "r²SCAN-D4": 32.2, "LC-ωPBE-D3(BJ)": 32.9, "ωB97M-V in C-PCM": 44.1}, "energy_without_thermal_terms_by_ωB97M-V_kJ_per_mol": -24.0, "centre": "Si2", "centre's_charge": 0.28, "centre's_neighbours": [{"atoms": "Si2–H4", "group": "H, which leaves", "length_ang": 1.485, "bond_order": 0.96, "charge": -0.12}, {"atoms": "Si2–Ge1", "group": "GeH₃", "length_ang": 2.389, "bond_order": 1.0, "charge": 0.23, "angle_from_the_leaving_atom": 110}, {"atoms": "Si2–Ge3", "group": "GeH₃", "length_ang": 2.389, "bond_order": 1.0, "charge": 0.23, "angle_from_the_leaving_atom": 111}, {"atoms": "Si2–H13", "group": "H", "length_ang": 1.489, "bond_order": 0.96, "charge": -0.12, "angle_from_the_leaving_atom": 108}], "imaginary_modes_counted_as_real_per_cm": ["9i"]}, {"point": "saddle 1", "what": "Between the two ends of its descents, Si2–O5 forms.", "unstable_mode_per_cm": "82i", "that_mode_mostly_changes": ["Si2–O5"], "free_energy_at_25_C_kJ_per_mol": {"ωB97M-V": 47.1, "PBE0-D3(BJ)": 49.6, "r²SCAN-D4": 45.3, "LC-ωPBE-D3(BJ)": 55.2, "ωB97M-V in C-PCM": 42.7}, "energy_without_thermal_terms_by_ωB97M-V_kJ_per_mol": -18.0, "centre": "Si2", "centre's_charge": 0.42, "centre's_neighbours": [{"atoms": "Si2–H4", "group": "H, which leaves", "length_ang": 1.483, "bond_order": 0.94, "charge": -0.14}, {"atoms": "Si2–Ge1", "group": "GeH₃", "length_ang": 2.444, "bond_order": 0.88, "charge": 0.12, "angle_from_the_leaving_atom": 99}, {"atoms": "Si2–Ge3", "group": "GeH₃", "length_ang": 2.398, "bond_order": 0.96, "charge": 0.2, "angle_from_the_leaving_atom": 119}, {"atoms": "Si2–O5", "group": "O(Cl)", "length_ang": 2.295, "bond_order": 0.17, "charge": -0.72, "hydrogen_bonds_accepted": 2, "angle_from_the_leaving_atom": 81}, {"atoms": "Si2–H13", "group": "H", "length_ang": 1.483, "bond_order": 0.94, "charge": -0.14, "angle_from_the_leaving_atom": 115}]}, {"point": "intermediate 1", "what": "an adduct", "molecules": "Ge₂SiH₈OCl⁻ + 3 H₂O", "free_energy_at_25_C_kJ_per_mol": {"ωB97M-V": 41.2, "PBE0-D3(BJ)": 42.1, "r²SCAN-D4": 32.7, "LC-ωPBE-D3(BJ)": 54.9, "ωB97M-V in C-PCM": 35.9}, "energy_without_thermal_terms_by_ωB97M-V_kJ_per_mol": -22.0, "centre": "Si2", "centre's_charge": 0.53, "centre's_neighbours": [{"atoms": "Si2–H4", "group": "H, which leaves", "length_ang": 1.49, "bond_order": 0.91, "charge": -0.16}, {"atoms": "Si2–Ge1", "group": "GeH₃", "length_ang": 2.517, "bond_order": 0.78, "charge": 0.04, "angle_from_the_leaving_atom": 92}, {"atoms": "Si2–Ge3", "group": "GeH₃", "length_ang": 2.415, "bond_order": 0.91, "charge": 0.17, "angle_from_the_leaving_atom": 122}, {"atoms": "Si2–O5", "group": "O(Cl)", "length_ang": 1.935, "bond_order": 0.34, "charge": -0.7, "hydrogen_bonds_accepted": 2, "angle_from_the_leaving_atom": 90}, {"atoms": "Si2–H13", "group": "H", "length_ang": 1.49, "bond_order": 0.91, "charge": -0.17, "angle_from_the_leaving_atom": 116}]}, {"point": "saddle 2", "what": "Between the two ends of its descents, H4–O5 forms, Si2–H4 breaks and O5–Cl6 breaks.", "unstable_mode_per_cm": "475i", "that_mode_mostly_changes": ["H4–O5", "O5–Cl6"], "free_energy_at_25_C_kJ_per_mol": {"ωB97M-V": 100.4, "PBE0-D3(BJ)": 78.1, "r²SCAN-D4": 46.0, "LC-ωPBE-D3(BJ)": 129.0, "ωB97M-V in C-PCM": 90.4}, "energy_without_thermal_terms_by_ωB97M-V_kJ_per_mol": 41.9, "centre": "Si2", "centre's_charge": 0.6, "centre's_neighbours": [{"atoms": "Si2–H4", "group": "H, which leaves", "length_ang": 1.569, "bond_order": 0.61, "charge": -0.09}, {"atoms": "Si2–Ge1", "group": "GeH₃", "length_ang": 2.394, "bond_order": 0.95, "charge": 0.17, "angle_from_the_leaving_atom": 118}, {"atoms": "Si2–Ge3", "group": "GeH₃", "length_ang": 2.479, "bond_order": 0.82, "charge": 0.12, "angle_from_the_leaving_atom": 85}, {"atoms": "Si2–O5", "group": "O(Cl)", "length_ang": 1.776, "bond_order": 0.48, "charge": -0.66, "hydrogen_bonds_accepted": 2, "angle_from_the_leaving_atom": 63}, {"atoms": "Si2–H13", "group": "H", "length_ang": 1.494, "bond_order": 0.89, "charge": -0.17, "angle_from_the_leaving_atom": 129}], "other_changing_bonds": [{"atoms": "H4–O5", "length_ang": 1.765, "bond_order": 0.19}, {"atoms": "O5–Cl6", "length_ang": 1.989, "bond_order": 0.69}]}, {"point": "the products' complex", "molecules": "Ge₂SiH₈O + Cl⁻ + 3 H₂O", "free_energy_at_25_C_kJ_per_mol": {"ωB97M-V": -367.0, "PBE0-D3(BJ)": -362.3, "r²SCAN-D4": -364.3, "LC-ωPBE-D3(BJ)": -365.2, "ωB97M-V in C-PCM": -370.5}, "energy_without_thermal_terms_by_ωB97M-V_kJ_per_mol": -443.7, "centre": "Si2", "centre's_charge": 0.76, "centre's_neighbours": [{"atoms": "Si2–H4", "group": "H(O), which leaves", "length_ang": 2.301, "bond_order": 0, "charge": 0.36}, {"atoms": "Si2–Ge1", "group": "GeH₃", "length_ang": 2.395, "bond_order": 0.95, "charge": 0.17}, {"atoms": "Si2–Ge3", "group": "GeH₃", "length_ang": 2.388, "bond_order": 0.97, "charge": 0.21}, {"atoms": "Si2–O5", "group": "OH", "length_ang": 1.669, "bond_order": 0.75, "charge": -0.89, "hydrogen_bonds_accepted": 1}, {"atoms": "Si2–H13", "group": "H", "length_ang": 1.491, "bond_order": 0.9, "charge": -0.16}], "imaginary_modes_counted_as_real_per_cm": ["8i"]}], "barrier": {"at_25_C_kJ_per_mol": {"ωB97M-V": 100.4, "PBE0-D3(BJ)": 78.1, "r²SCAN-D4": 46.0, "LC-ωPBE-D3(BJ)": 129.0, "ωB97M-V in C-PCM": 90.4}, "range_over_the_methods_kJ_per_mol": 83.0, "that_range_as_percent_of_ωB97M-V's_barrier": 83, "by_ωB97M-V_it_runs": "from the separate reactants to saddle 2", "its_parts_by_ωB97M-V_kJ_per_mol": {"energy_in_a_vacuum": -16.9, "the_continuum": 58.8, "zero_point_energy": 3.9, "thermal_enthalpy": -0.3, "minus_T_times_entropy": 54.9}, "the_same_rise_by_the_structures'_B3LYP-D4_kJ_per_mol": 76.8, "the_same_rise_in_repeats_kJ_per_mol": {"ωB97M-V/def2-QZVPPD": 101.4, "ωB97M-V by Psi4": 100.3}}, "rates": [{"celsius": 25, "barrier_by_ωB97M-V_kJ_per_mol": 100.4, "log10_of_the_rate_per_second_with_1_mol_per_L_of_etchant": {"ωB97M-V": -4.8, "PBE0-D3(BJ)": -0.9, "r²SCAN-D4": 4.7, "LC-ωPBE-D3(BJ)": -9.8, "ωB97M-V in C-PCM": -3.0}, "log10_of_the_dilute_rate_constant_from_the_separate_reactants_by_ωB97M-V_L_per_mol_s": -4.8}, {"celsius": 80, "barrier_by_ωB97M-V_kJ_per_mol": 110.4, "log10_of_the_rate_per_second_with_1_mol_per_L_of_etchant": {"ωB97M-V": -3.5, "PBE0-D3(BJ)": -0.2, "r²SCAN-D4": 4.6, "LC-ωPBE-D3(BJ)": -7.7, "ωB97M-V in C-PCM": -2.0}}], "net_reaction": {"about": "That bond's reaction with the neutral reagent, between separate molecules in the continuum with no explicit water, each at 1 mol/L but for water, which is pure. The path's own products may differ from these, as by taking up water. Against eight measured equilibria, ωB97M-V's net reactions are 28 kJ/mol (109%) too favourable for the four in which HF replaces a borate's OH, and 6 (47%) off on average for the rest.", "smiles": "OCl + [GeH3][SiH2][GeH3] >> Cl + O[SiH]([GeH3])[GeH3]", "free_energy_at_25_C_kJ_per_mol": {"ωB97M-V": -316.8, "PBE0-D3(BJ)": -311.9, "r²SCAN-D4": -316.5, "LC-ωPBE-D3(BJ)": -321.2, "CCSD(T)": -322.5, "ωB97M-V in C-PCM": -317.1}, "energy_without_thermal_terms_by_ωB97M-V_kJ_per_mol": -323.5}, "starts_in_the_search": 8077, "series": ["Si–H, with H or GeH₃ on the centre, in which what changes is the number of GeH₃ groups on the centre", "MH–H with two M′H₃ groups, in which what changes is the elements M and M′", "SiH(GeH₃)₂–H with each etchant"], "structures_ang": {"the separate cluster": ["Ge -1.961 -0.333 0.190", "Si 0.163 0.576 0.803", "Ge 1.845 -0.081 -0.761", "H -2.370 0.162 -1.212", "H -1.897 -1.874 0.157", "H -3.062 0.081 1.189", "H 0.534 0.108 2.167", "H 0.075 2.062 0.844", "H 1.973 -1.617 -0.805", "H 3.225 0.506 -0.394", "H 1.476 0.410 -2.177"], "the reactants' complex": ["Ge 2.344 -1.493 -0.078", "Si 0.513 -1.108 -1.564", "Ge -1.549 -1.906 -0.658", "H 0.415 0.338 -1.888", "O -0.763 2.066 0.730", "Cl -1.271 3.470 1.550", "O -2.511 1.680 -1.240", "O -0.252 0.285 2.658", "O 1.832 2.377 0.192", "H 2.404 -2.981 0.328", "H 3.687 -1.123 -0.743", "H 2.214 -0.653 1.210", "H 0.781 -1.840 -2.833", "H -1.425 -3.409 -0.327", "H -1.931 -1.160 0.633", "H -2.700 -1.736 -1.673", "H -1.860 1.800 -0.489", "H -3.009 0.883 -1.010", "H -0.453 0.937 1.928", "H 0.421 -0.298 2.276", "H 0.859 2.262 0.390", "H 2.253 1.610 0.608"], "saddle 1": ["Ge -0.037 1.105 3.742", "Si 0.525 0.076 1.597", "Ge -1.453 0.640 0.364", "H 1.782 0.808 1.306", "O 1.024 -0.888 -0.425", "Cl 2.436 -1.843 -0.394", "O 1.504 0.965 -2.285", "O -0.044 -0.632 -4.034", "O -0.752 -2.285 -1.854", "H -0.221 2.649 3.667", "H -1.370 0.587 4.358", "H 1.022 0.889 4.864", "H 0.695 -1.328 2.045", "H -2.378 -0.591 0.225", "H -1.183 1.175 -1.058", "H -2.262 1.726 1.114", "H 0.971 1.738 -2.046", "H 1.333 0.308 -1.551", "H -0.370 -1.255 -3.348", "H 0.511 -0.006 -3.517", "H -1.624 -2.053 -1.498", "H -0.109 -1.787 -1.273"], "intermediate 1": ["Ge -0.163 0.850 3.669", "Si 0.611 -0.032 1.443", "Ge -1.360 0.828 0.343", "H 1.880 0.745 1.513", "O 1.083 -0.655 -0.327", "Cl 2.583 -1.520 -0.465", "O 1.290 1.118 -2.422", "O 0.111 -0.916 -4.018", "O -0.644 -2.324 -1.672", "H -0.298 2.403 3.803", "H -1.543 0.337 4.197", "H 0.812 0.486 4.840", "H 0.676 -1.431 1.955", "H -2.602 0.177 1.000", "H -1.513 0.654 -1.185", "H -1.458 2.345 0.638", "H 0.629 1.816 -2.295", "H 1.203 0.547 -1.620", "H -0.211 -1.471 -3.275", "H 0.533 -0.156 -3.561", "H -1.549 -2.070 -1.435", "H -0.071 -1.731 -1.128"], "saddle 2": ["Ge -2.293 1.267 -0.932", "Si -0.773 -0.571 -1.147", "Ge -0.014 -0.111 -3.462", "H 0.725 -0.333 -0.742", "O -0.336 -0.928 0.537", "Cl -1.715 -1.653 1.774", "O 0.364 1.255 2.084", "O 2.605 0.105 3.192", "O 1.965 -2.164 1.618", "H -3.318 1.284 -2.091", "H -1.527 2.610 -1.005", "H -3.099 1.287 0.388", "H -1.473 -1.853 -1.461", "H 0.668 1.277 -3.617", "H 1.038 -1.138 -3.972", "H -1.160 -0.137 -4.517", "H 0.092 0.503 1.503", "H 0.587 1.971 1.470", "H 1.813 0.588 2.850", "H 2.431 -0.022 4.137", "H 2.257 -1.435 2.207", "H 1.163 -1.800 1.187"], "the products' complex": ["Ge -0.809 2.189 -1.042", "Si 0.122 1.502 1.055", "Ge -1.606 1.172 2.670", "H 1.582 -0.053 0.191", "O 0.936 0.049 0.941", "Cl 2.767 -0.342 -1.476", "O 2.199 -3.266 -0.238", "O -0.062 -1.353 -2.490", "O -0.462 -2.273 0.137", "H 0.272 2.421 -2.119", "H -1.798 1.133 -1.582", "H -1.586 3.511 -0.857", "H 1.050 2.571 1.526", "H -2.378 2.487 2.902", "H -2.608 0.107 2.177", "H -1.035 0.702 4.025", "H 2.502 -2.424 -0.639", "H 1.256 -3.082 -0.041", "H -0.626 -0.580 -2.646", "H 0.819 -0.975 -2.259", "H -0.464 -2.009 -0.811", "H -0.070 -1.488 0.574"]}, "run_times": ["search by a learned potential (OrbMol-v2) plus a model of solvation, 4 runs (11 to 22 atoms): 15 to 1,211 s each on 16 vCPUs (AMD EPYC, Intel Xeon).", "convergence of saddles, with the descents to their ends, by B3LYP-D4 in C-PCM water, in PySCF, 3 runs (22 atoms): 601 to 1,025 s each on 8 vCPUs (AMD EPYC).", "relaxation of the lowest candidates by B3LYP-D4 in C-PCM water, in PySCF, 3 runs (22 atoms): 362 to 568 s each on 8 vCPUs (AMD EPYC, Intel Xeon).", "vibrations by B3LYP-D4 in C-PCM water, in PySCF, 5 runs (22 atoms): 515 to 717 s each on 16 vCPUs (AMD EPYC, Intel Xeon).", "relaxation of the lowest candidates by B3LYP-D4 in C-PCM water, in PySCF, 5 runs (2 to 12 atoms): 16 to 142 s each on 4 vCPUs (AMD EPYC, Intel Xeon).", "vibrations by B3LYP-D4 in C-PCM water, in PySCF, 5 runs (2 to 12 atoms): 7 to 295 s each on 4 vCPUs (AMD EPYC).", "search by a learned potential (OrbMol-v2) plus a model of solvation, 2 runs (2 to 3 atoms): 9 to 51 s each on 4 vCPUs (AMD EPYC).", "def2-TZVPD single points in PySCF, in four functionals in SMD water, and in ωB97M-V also in C-PCM and a vacuum, 10 runs (2 to 22 atoms): 9 to 918 s each on 4 vCPUs (AMD EPYC, Intel Xeon).", "ωB97M-V/def2-QZVPPD single point in SMD water, in PySCF, 5 runs (22 atoms): 196 to 298 s each on 16 vCPUs (Intel Xeon).", "ωB97M-V/def2-QZVPPD single point in SMD water, in PySCF, 2 runs (11 atoms): 48 to 97 s each on 4 vCPUs (AMD EPYC)."]}